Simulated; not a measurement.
{"formula": "Nb6MoCo", "space_group": "I4/mmm", "property": "orbital make-up of the electronic states", "method": {"name": "r²SCAN, with Löwdin's projections of the states", "program": "our DFT code", "known_error": "In our tests on 61 crystals, our DFT code and VASP agreed within 0.05 eV on a centre and 1 point on a share nine times in ten, but another choice of orbitals often changes a share by 10 to 60% of itself, and typically moves a centre by 0.1 eV, or by 0.3 for an early metal's d and 0.7 for a metal's p."}, "notes": ["Our DFT code projects the states on free atoms' orbitals, made orthogonal by Löwdin's method, and our own script averages over energy, so counts and shares are approximate.", "A shell's centre is the mean energy of the middle 80% of its filled states, over all its element's atoms, and its marks are the means around their 10% and 90% points. Its count includes its share of the bonds, so a formally empty shell has one too.", "Energies are from the Fermi level, and states are counted down to −12 eV, or −17 for Nb 4d and Mo 4d. A shell may have gaps between its marks, so its centre is a mean and needn't be a level. Weight in a distant band can pull a mark far out, and the centre too.", "Densities of states are of both spins, and are converged to about 5%, except beside narrow peaks and in dips. Those at the Fermi level are averaged over about 0.1 eV, so beside a steep edge they take in its tail.", "The rest of the states lies in shells that aren't named, such as most elements' outer s, or in no orbital, as between the atoms. Most metals' empty p shells aren't projected on, so their neighbours' counts and shares take in part of that weight.", "The remaining notes are on the crystal's structure and ground state.", "r²SCAN puts the magnetic metals Cr, Fe and Co too low in energy beside many of their compounds, so one that has been made can seem unstable, most of all where that element is among its competing phases.", "r²SCAN can give a metal moments that are too large, or that the real one lacks, and can choose the wrong order."], "caution": "The crystal's structure or ground state is in some doubt; see the notes after the results.", "values": {"filled_shells": {"Nb 4d": {"electrons_per_atom": 4.2, "centre_eV": -2.02, "lower_mark_eV": -3.7, "upper_mark_eV": -0.5}, "Mo 4d": {"electrons_per_atom": 5.3, "centre_eV": -2.15, "lower_mark_eV": -3.8, "upper_mark_eV": -0.7}, "Co 3d": {"electrons_per_atom": 7.7, "centre_eV": -2.46, "lower_mark_eV": -3.8, "upper_mark_eV": -1.0}}, "states_at_the_fermi_level_per_eV_per_atom": 0.68, "mean_states_per_eV_per_atom_in_ranges_from_the_fermi_level": {"−1.5 to 0 eV": 1.2, "−0.3 to 0 eV": 0.72, "0 to 0.3 eV": 0.75, "0 to 1.5 eV": 0.79}, "shares_at_the_fermi_level_percent": {"Nb 4d": 68, "Mo 4d": 9, "Co 3d": 7, "the rest": 16}, "states_at_the_fermi_level_per_eV_per_atom_of_its_element": {"Nb 4d": 0.62, "Mo 4d": 0.5, "Co 3d": 0.37}}, "structure": {"cell": {"a": 4.547, "c": 13.057}, "sites": [["Nb", "4e", 0, 0, 0.2478], ["Nb", "8g", 0, 0.5, 0.1199], ["Mo", "2a", 0, 0, 0], ["Co", "2b", 0, 0, 0.5]], "relaxed_in": "r²SCAN", "starting_structure": "a calculated one from the Alexandria database"}, "ground_state": {"method": "r²SCAN", "program": "our DFT code", "energy_above_hull_meV_per_atom": 44, "magnetic_order": "ferromagnetic", "kind_of_order_is_decided_in_this_method": false}, "notes_on_the_results": {"notes": ["Within 1.5 eV of the Fermi level the density of states, per eV and atom and averaged over about 0.1 eV, is highest (1.52) at −1.45 eV. Within 1.5 eV of the Fermi level it is lowest (0.46) at +0.85 eV.", "The remaining notes are on the crystal's structure and ground state.", "The magnetic order is undecided, since the lowest states are too close to rank with confidence."]}, "run_times": {"this_property": ["Our DFT code, r²SCAN single point with density of states (8 atoms, 8×8×8 k-mesh, 15×15×15 k-mesh for the density of states, spin-polarised): 35 s on 16 vCPUs (AMD EPYC)."]}}